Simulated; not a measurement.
{"formula": "Co2Ni3", "space_group": "Fdd2", "property": "electric field gradients and quadrupole couplings", "method": {"name": "r²SCAN", "program": "our DFT code", "known_error": "In our tests on 74 crystals, none a known magnet or with a U, 83 quadrupole couplings lay typically 10% from the measured ones, but small ones can be far off, and in four salts with nearly degenerate d orbitals Fe's Mössbauer splittings were mostly 1.6 to 3 times too large."}, "notes": ["The gradients are for atoms at rest. Vzz is the tensor's principal value of largest size. A coupling is the size of eQVzz/h, for the isotope's tabulated quadrupole moment Q (Stone, IAEA, INDC(NDS)-0833, 2021). A site's number counts its element's sites in the structure's order.", "The gradients are those of the magnetic state, whose order, uneven filling of the orbitals or slight distortion can give a site a gradient or an asymmetry that the structure's symmetry forbids. Where it makes a site's atoms differ, the largest is given. An NQR line leaves out the hyperfine field of that order, which would split it.", "The remaining notes are on the crystal's structure and ground state.", "r²SCAN puts the magnetic metals Cr, Fe and Co too low in energy beside many of their compounds, so one that has been made can seem unstable, most of all where that element is among its competing phases.", "r²SCAN can give a metal moments that are too large, or that the real one lacks, and can choose the wrong order."], "caution": "Some of these results are doubtful; see the notes after them.", "structure": {"cell": {"a": 8.318, "b": 11.964, "c": 4.317}, "sites": [["Co", "16b", 0.0201, 0.2021, 0], ["Ni", "8a", 0, 0, 0.0389], ["Ni", "16b", 0.0326, 0.1009, 0.5218]], "relaxed_in": "r²SCAN", "starting_structure": "a calculated one from the Alexandria database"}, "values": {"sites": {"Co": {"Vzz_1e21_V_per_m2": 2.46, "asymmetry": 0.84, "Vzz_axis": "along a", "isotope": "59Co", "quadrupole_coupling_size_MHz": 25.0, "highest_NQR_line_MHz": 4.94}, "Ni1": {"Vzz_1e21_V_per_m2": 0.59, "asymmetry": 0.41, "isotope": "61Ni", "quadrupole_coupling_size_MHz": 2.33, "highest_NQR_line_MHz": 1.2}, "Ni2": {"Vzz_1e21_V_per_m2": -0.85, "asymmetry": 0.73, "isotope": "61Ni", "quadrupole_coupling_size_MHz": 3.31, "highest_NQR_line_MHz": 1.8}}}, "ground_state": {"method": "r²SCAN", "program": "our DFT code", "energy_above_hull_meV_per_atom": 113, "magnetic_order": "ferromagnetic"}, "notes_on_the_results": {"notes": ["By Löwdin's projections, Co's d orbitals hold 7.72 electrons, and dxy + dx²−y² − (dxz + dyz)/2 − dz² is +0.07, with z along the axis of Vzz. These counts move charge from anions to cations, so they compare only between sites with like neighbours, and to about 0.03 electron. A positive imbalance makes Vzz more positive, but uneven p orbitals, which aren't counted, often outweigh it.", "The gradient at Ni1 and Ni2 is less sure than the known error says. In our repeats of gradients over 0.3 × 10²¹ V/m² that passed our other checks, our DFT code's and VASP's sizes differed by over a quarter at 17 of 48 sites of Ni and 12 of 44 of Ir, against 4% of all others.", "At Ni1 and Ni2, a coarser mesh of k-points may change the gradient by up to a quarter, or by 0.04 × 10²¹ V/m² where it is small.", "Where the asymmetry is near 1, Vzz's sign and axis say little.", "The remaining notes are on the crystal's structure and ground state.", "The search of magnetic orders also led to another form, with space group C2/c and 10.61 Å³ per atom, which is 93 meV per atom lower.", "Another structure of this formula, one from Alexandria in space group I4/mmm, lies 104 meV per atom below the crystal."]}, "run_times": {"this_property": ["Our DFT code, r²SCAN single point with electric field gradients, 2 runs (10 atoms, spin-polarised): 5.3 min (4,000 k-points) and 6.2 min (1,920 k-points) on 16 vCPUs.", "Our DFT code, r²SCAN single point (10 atoms, 864 k-points, spin-polarised): 95 s on 16 vCPUs (AMD EPYC).", "Together these used 3.5 vCPU-hours."]}}